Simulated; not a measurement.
{"formula": "V6FeGa", "space_group": "Pm-3", "property": "electric field gradients and quadrupole couplings", "method": {"name": "r²SCAN", "program": "dft", "known_error": "In our tests on 74 crystals, none a known magnet or with a U, 83 quadrupole couplings lay typically 10% from the measured ones, but small ones can be far off, and in four salts with nearly degenerate d orbitals Fe's Mössbauer splittings were mostly 1.6 to 3 times too large."}, "notes": ["The gradients are for atoms at rest. Vzz is the tensor's principal value of largest size. A coupling is the size of eQVzz/h, for the isotope's tabulated quadrupole moment Q (Stone, IAEA, INDC(NDS)-0833, 2021).", "The gradients are those of the magnetic state, whose order, uneven filling of the orbitals or slight distortion can give a site a gradient or an asymmetry that the structure's symmetry forbids. Where it makes a site's atoms differ, the largest is given. An NQR line leaves out the hyperfine field of that order, which would split it.", "The remaining notes are on the crystal's structure and ground state.", "r²SCAN puts the magnetic metals Cr, Fe and Co too low in energy beside many of their compounds, so one that has been made can seem unstable, most of all where that element is among its competing phases.", "r²SCAN can give a metal moments that are too large, or that the real one lacks, and can choose the wrong order."], "caution": "Some of these results are doubtful; see the notes after them.", "structure": {"cell": {"a": 4.699}, "sites": [["V", "6f", 0.2421, 0, 0.5], ["Fe", "1a", 0, 0, 0], ["Ga", "1b", 0.5, 0.5, 0.5]], "relaxed_in": "r²SCAN", "starting_structure": "a calculated one from the Open Quantum Materials Database"}, "values": {"sites": {"V": {"Vzz_1e21_V_per_m2": 3.61, "asymmetry": 0.91, "Vzz_axis": "along ⟨100⟩ (towards a neighbouring V)", "isotope": "51V", "quadrupole_coupling_size_MHz": 4.54, "highest_NQR_line_MHz": 0.886}, "Fe": {"Vzz_1e21_V_per_m2": 0.0}, "Ga": {"Vzz_1e21_V_per_m2": 0.0}}}, "ground_state": {"method": "r²SCAN", "program": "dft", "energy_above_hull_meV_per_atom": 20, "magnetic_order": "ferrimagnetic"}, "notes_on_the_results": {"notes": ["By Löwdin's projections, V's d orbitals hold 4.03 electrons, and dxy + dx²−y² − (dxz + dyz)/2 − dz² is −0.26, with z along the axis of Vzz. These counts move charge from anions to cations, so they compare only between sites with like neighbours, and to about 0.03 electron. A positive imbalance makes Vzz more positive, but uneven p orbitals, which aren't counted, often outweigh it.", "Where the asymmetry is near 1, Vzz's sign and axis say little."]}, "run_times": {"this_property": ["r²SCAN single point with electric field gradients, 2 runs (8 atoms, spin-polarised): 27 s (2,000 k-points) and 51 s (4,000 k-points) on 16 vCPUs (AMD EPYC).", "r²SCAN single point (8 atoms, 864 k-points, spin-polarised): 57 s on 4 vCPUs (AMD EPYC).", "Together these used 25 vCPU-minutes."]}}